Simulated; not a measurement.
{"formula": "Bi3SbO7", "space_group": "P-1", "property": "quasiparticle band gap", "method": {"name": "G₀W₀ from r²SCAN, without phonons or spin–orbit coupling, but for the values that name the coupling", "program": "dft", "known_error": "In our tests on nine simple compounds of Tl, Pb or Bi, G₀W₀ from r²SCAN was 0.3 eV too wide on average with spin–orbit coupling."}, "notes": ["For the gap with spin–orbit coupling, each band edge is moved as the coupling moves it in r²SCAN.", "Excitons absorb light below this gap: by some tens of meV in a covalent semiconductor, by up to several tenths of an eV in an oxide, and by 1 to 4 eV where molecular ions or separate groups, such as NO₂⁻ or VO₄³⁻, hold them.", "The DFT code gives the quasiparticle levels, and our own scripts extrapolate them in plane waves and k-points and interpolate them onto a denser mesh of k-points.", "Coordinates of k are in the reciprocal axes of the conventional cell."], "caution": "Some of these results are doubtful; see the notes after them.", "structure": {"cell": {"a": 6.643, "b": 7.032, "c": 7.62, "alpha": 73.5, "beta": 89.24, "gamma": 75.84}, "sites": [["Bi", "2i", 0.2611, 0.543, 0.3678], ["Bi", "2i", 0.2647, 0.4962, 0.8777], ["Bi", "2i", 0.4883, 0.009, 0.2557], ["Sb", "1a", 0, 0, 0], ["Sb", "1b", 0, 0, 0.5], ["O", "2i", 0.0942, 0.9279, 0.2687], ["O", "2i", 0.1118, 0.7026, 0.6189], ["O", "2i", 0.1141, 0.7017, 0.0355], ["O", "2i", 0.2738, 0.0576, 0.524], ["O", "2i", 0.2741, 0.0499, 0.9424], ["O", "2i", 0.4703, 0.3775, 0.1839], ["O", "2i", 0.4722, 0.3381, 0.6371]], "relaxed_in": "r²SCAN", "starting_structure": "a measured one from the Crystallography Open Database"}, "values": {"band_gap_eV": 3.85, "gap_type": "indirect", "valence_top_at": "zone-boundary point k = (0, 0.5, 0.5)", "conduction_bottom_at": "near k = (0.27, 0.36, −0.06)", "least_direct_gap_eV": 3.95, "least_direct_gap_at": "near k = (0.25, 0.37, −0.01)", "numerical_error_eV": 0.09, "quasiparticle_weight_at_valence_top": 0.77, "quasiparticle_weight_at_conduction_bottom": 0.82, "gap_between_the_same_states_in_r²SCAN_eV": 2.86, "gap_between_the_same_states_with_bare_exchange_eV": 10.2, "band_gap_with_spin_orbit_eV": 3.58, "valence_top_with_spin_orbit_at": "near k = (−0.12, 0.25, 0.29)", "least_direct_gap_with_spin_orbit_eV": 3.71}, "measured": ["Measured: band gap 2.71 eV (powder, UV-vis diffuse reflectance)."], "ground_state": {"method": "r²SCAN", "program": "dft", "energy_above_hull_meV_per_atom": 0, "band_gap_eV": 2.84, "band_gap_with_spin_orbit_eV": 2.59, "magnetic_order": "none"}, "notes_on_the_results": {"notes": ["In r²SCAN the valence-band top is at a point near k = (−0.13, 0.22, 0.28), where G₀W₀'s band is too near its own top to tell which is higher.", "On 18 k-points, with the screening and the empty bands cut off at 100 eV, G₀W₀'s gap is an unconverged 3.55 eV. Extrapolating the mesh, from 8 and 18 points, changes that by 0.00 eV. Extrapolating the basis, by runs with harder PAW files and cutoffs of up to 260 eV on a coarser mesh, and by a remainder that is fitted to higher cutoffs in small cells, changes it by +0.31 eV. An edge lies between the mesh's points, where the correction is interpolated. The numerical error is about ±0.09 eV, mostly from the basis."]}, "run_times": {"this_property": ["G₀W₀@r²SCAN quasiparticle energies with their ground state, 3 runs (22 atoms): from 11 s (8 k-points, 852 bands, 100 eV screening cutoff) to 40 s (2 k-points, 3,276 bands, 260 eV screening cutoff) on 16 vCPUs (AMD EPYC), summing to 75 s.", "G₀W₀@r²SCAN quasiparticle energies with their ground state, 3 runs (22 atoms, 2 k-points): from 38 s (852 bands, 100 eV screening cutoff) to 2.2 min (1,722 bands, 165 eV screening cutoff) on 4 vCPUs (Intel Xeon), summing to 4.0 min.", "r²SCAN single point with band energies, 2 runs (22 atoms, 36 k-points): 8 s (bands at 5 k-points) and 21 s (bands at 10 k-points) on 4 vCPUs.", "r²SCAN+SOC single point with band energies (22 atoms, 36 k-points, with a search for the band edges over many further k-points): 4 s on one H100 GPU.", "Together these used 38 vCPU-minutes and 4 s of an H100."]}}